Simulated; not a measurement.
{"formula": "Ca3Mn2Ir2O12", "space_group": "P1", "property": "magnetic moments under pressure", "method": {"name": "r²SCAN+U (U = 1.7 eV on Mn), from cells of slightly less and more volume with the shape and atoms relaxed, at 0 K", "program": "dft", "known_error": "In our tests of r²SCAN on three strongly magnetic metals, the net moment's fall with pressure was within 12% of the measured one in two of them, but three times too small in YFe₂, and in 29 crystals whose d ln m/d ln V was 1 or more, another meta-GGA found no magnetic order in half, and typically differed by a factor of two in the rest."}, "notes": ["The values leave out spin–orbit coupling.", "The remaining notes are on the crystal's structure and ground state.", "The magnetic orders were compared without spin–orbit coupling, which is strong on Ir, and can change which is lowest.", "r²SCAN+U can choose the wrong magnetic order, or give one to a crystal that really has none."], "caution": "The crystal's structure or ground state is in some doubt; see the notes after the results.", "structure": {"cell": {"a": 5.271, "b": 5.382, "c": 7.546, "alpha": 90.12, "beta": 90.05, "gamma": 90.73}, "sites": [["Ca", "1a", 0, 0, 0], ["Ca", "1a", 0.0189, 0.9006, 0.4987], ["Ca", "1a", 0.4945, 0.3981, 0.4999], ["Mn", "1a", 0.0066, 0.4502, 0.242], ["Mn", "1a", 0.5118, 0.9423, 0.7553], ["Ir", "1a", 0.0079, 0.4506, 0.7567], ["Ir", "1a", 0.5113, 0.944, 0.2416], ["O", "1a", 0.1011, 0.4373, 0.9993], ["O", "1a", 0.2124, 0.1541, 0.7095], ["O", "1a", 0.2132, 0.1528, 0.288], ["O", "1a", 0.2992, 0.6632, 0.6948], ["O", "1a", 0.2981, 0.6588, 0.3026], ["O", "1a", 0.4249, 0.9114, -0.0017], ["O", "1a", 0.59, 0.9748, 0.4984], ["O", "1a", 0.715, 0.2433, 0.2012], ["O", "1a", 0.7152, 0.2402, 0.7974], ["O", "1a", 0.8191, 0.7544, 0.2169], ["O", "1a", 0.8201, 0.7576, 0.7812], ["O", "1a", 0.923, 0.4606, 0.4996]], "relaxed_in": "r²SCAN+U (U = 1.7 eV on Mn)", "starting_structure": "a calculated one from the Materials Project"}, "values": {"log_moment_slope_with_log_volume": 1.69, "hydrostatic_bulk_modulus_GPa": 141}, "ground_state": {"method": "r²SCAN+U", "program": "dft", "energy_above_hull_meV_per_atom": 101, "magnetic_order": "ferrimagnetic"}, "notes_on_the_results": {"notes": ["With 2% less and more volume (steps of 0.02 in ln V), and the shape and atoms relaxed, in the same magnetic order, the pressure changes by +3.02 and −2.60 GPa, which is a bulk modulus of 141 GPa. Each 1% of volume changes a by 0.36%, b by 0.33% and c by 0.30%, and the angles too.", "The integral of the spin density's size, which is 0.62 μB per atom, changes by −3.22% when squeezed and by +3.52% when stretched, so d ln m/d ln V is 1.69. The net moment doesn't change.", "The remaining notes are on the crystal's structure and ground state.", "The crystal comes out as a metal with its U, which suits insulators: a U favours moments, and an order of charges or orbitals that would open a gap can be missed."]}, "run_times": {"this_property": ["r²SCAN+U relaxation in a fixed cell, 11 runs (19 atoms, 400 k-points, spin-polarised): from 3.1 min (4 steps) to 4.9 min (7 steps) on 16 vCPUs (AMD EPYC), summing to 42 min."]}}